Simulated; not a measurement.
{"formula": "Li3AlF6", "space_group": "Pna2_1", "property": "piezoelectric response", "method": {"name": "r²SCAN, from the Berry phases and stresses of strained cells, the Born charges and the vibrations at Γ, at 0 K", "program": "dft", "known_error": "In our tests of r²SCAN on three crystals like wurtzite, d₃₃ was 2 to 20% from the measured one, and a soft crystal's coefficients, or those whose electrons' and atoms' parts largely cancel, can be much further off."}, "notes": ["The coefficients are the independent ones of one domain, in Voigt's notation, with x along a and y in the plane of a and b. e is for a held strain, and d for a free crystal. Both change sign in the inverted crystal.", "The remaining notes are on the crystal's structure and ground state.", "The gap of a halide in r²SCAN is typically 25 to 35% too narrow, by our tests."], "caution": "Some of these results are doubtful; see the notes after them.", "values": {"largest_longitudinal_e_C_per_m2": 0.21, "largest_longitudinal_d_pC_per_N": 2.1, "largest_shear_d_pC_per_N": 4.2, "size_of_hydrostatic_d_pC_per_N": 1.2, "largest_longitudinal_g_mV_m_per_N": 30.8, "largest_thickness_coupling_k2_percent": 0.5, "largest_shear_thickness_coupling_k2_percent": 1.2, "largest_clamped_film_e31f_C_per_m2": 0.19, "largest_harvesting_figure_GPa": 0.56, "e_C_per_m2": {"e15": 0.03, "e24": -0.19, "e31": -0.07, "e32": -0.16, "e33": -0.01}, "d_pC_per_N": {"d15": 1.0, "d24": -4.2, "d31": -0.2, "d32": -1.3, "d33": 0.4}, "elastic_constants_GPa": {"C11": 101, "C12": 42.6, "C13": 32.7, "C22": 124, "C23": 45.7, "C33": 147, "C44": 45.0, "C55": 30.8, "C66": 36.7}}, "structure": {"cell": {"a": 9.433, "b": 8.188, "c": 4.853}, "sites": [["Li", "4a", 0.1041, 0.0474, 0], ["Li", "4a", 0.1253, 0.6452, 0.4892], ["Li", "4a", 0.1464, 0.4517, 0.994], ["Al", "4a", 0.1285, 0.2597, 0.496], ["F", "4a", 0.0127, 0.4101, 0.6645], ["F", "4a", 0.0241, 0.257, 0.1847], ["F", "4a", 0.0279, 0.0971, 0.6445], ["F", "4a", 0.2255, 0.4334, 0.356], ["F", "4a", 0.237, 0.2659, 0.8009], ["F", "4a", 0.2458, 0.1173, 0.3221]], "relaxed_in": "r²SCAN", "starting_structure": "a calculated one from the Materials Project"}, "ground_state": {"method": "r²SCAN", "program": "dft", "energy_above_hull_meV_per_atom": 0, "magnetic_order": "none"}, "notes_on_the_results": {"notes": ["The longitudinal e is largest in size along (x, y, z) = (0.00, 0.81, 0.58), at −0.21 C/m². Of that, 0.00 comes from the electrons with the atoms held, and −0.21 from the atoms' shifts.", "A plate's most nearly longitudinal thickness vibration has a coupling k² of up to 0.5%, with the plate's normal along (x, y, z) = (0.00, 0.83, 0.56). Along it, the static permittivity with the cell held is 7.5, and the stiffness against stretching is 131 GPa. A shear thickness vibration's k² is up to 1.2%, with the normal along b. Its motion is along (x, y, z) = (0.00, 0.00, 1.00), with an e of 0.19 C/m² in size and a stiffness at zero field of 45.0 GPa. The static permittivity along that normal is 7.7.", "In a film that its substrate holds in the plane, the transverse coefficient e₃₁,f, which is the charge on its faces for a stretch in the plane, is up to 0.19 C/m² in size, with the film's normal along (x, y, z) = (0.00, 0.87, 0.49). With that normal, e₃₁,f is +0.19 C/m² for a stretch along (x, y, z) = (0.00, −0.49, 0.87), against +0.02 for one across that. Of the +0.19, 0.00 comes from the electrons with the atoms held, and +0.19 from the atoms' shifts. The harvesting figure e₃₁,f²/ε is up to 0.56 GPa, with the normal along (x, y, z) = (0.00, 0.87, 0.50), where the film's relative permittivity is 7.6.", "In size, the largest longitudinal d is 2.1 pC/N, along (x, y, z) = (0.00, 0.83, 0.56). The largest voltage coefficient g of a plate with electrodes on its faces, which is d over the free crystal's permittivity, both along its normal, is 30.8 mV m/N, along (x, y, z) = (0.00, 0.82, 0.57). The largest shear coefficient of any cut is 4.2 pC/N in size, with the field along b, and the shear in a plane that contains the field. The hydrostatic coefficient, which is the polarisation that an equal pressure on all sides gives, is 1.2 pC/N in size. For a field along the polar axis, in whichever sense gives the larger result, the least of the three principal strain coefficients is −0.4 pC/N. That is no further from zero than its error of 0.8 pC/N, so its sign isn't settled."]}, "run_times": {"this_property": ["r²SCAN DFPT Γ-point phonons, permittivity and Born charges with their ground state (40 atoms, 45 k-points, further k-points of its own for the field's response): 2.6 min on 16 vCPUs (AMD EPYC).", "r²SCAN single point with Berry-phase polarisation (40 atoms, 45 k-points): 41 s on 4 vCPUs (Intel Xeon).", "r²SCAN single point with Berry-phase polarisation, 6 runs (40 atoms, 45 k-points): 13 to 23 s each on 16 vCPUs (Intel Xeon), summing to 1.8 min.", "Together these used 72 vCPU-minutes."]}}